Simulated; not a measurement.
{"formula": "KNa3Zn2Ge2", "space_group": "Pm", "property": "plasma frequency and Fermi velocity", "method": {"name": "r²SCAN", "program": "The DFT code and BoltzTraP2 26.3.1", "known_error": "In our tests on 28 metals, its plasma frequencies missed the measured ones by 13% in the median and were mostly too high, most of all in the magnets Fe and FeSn, at 1.7 and 2.6 times the measured."}, "notes": ["BoltzTraP2 interpolated the bands from 785 irreducible k-points. The sums over the Fermi surface are at 300 K, without spin–orbit coupling. The plasma frequency is Drude's, unscreened. All electrons are taken to have one mean free path λ, which isn't calculated. Correlations that make electrons heavier are left out."], "caution": "Some of these results are doubtful; see the notes after them.", "values": {"plasma_frequency_eV": 0.2, "rms_fermi_velocity_1e5_m_per_s": 1.7, "resistivity_times_mean_free_path_1e-16_ohm_m2": null, "lowest_plasma_frequency_eV": 0.12, "highest_plasma_frequency_eV": 0.25, "resistivity_times_mean_free_path_along_best_axis_1e-16_ohm_m2": null, "resistivity_times_mean_free_path_along_worst_axis_1e-16_ohm_m2": null}, "structure": {"cell": {"a": 5.938, "b": 5.551, "c": 6.277, "beta": 103.47}, "sites": [["K", "1a", 0, 0, 0], ["Na", "1a", 0.358, 0, 0.6621], ["Na", "1b", 0.0842, 0.5, 0.3789], ["Na", "1b", 0.7223, 0.5, 0.6994], ["Zn", "2c", 0.5499, 0.251, 0.1877], ["Ge", "1a", 0.7894, 0, 0.4612], ["Ge", "1b", 0.3003, 0.5, 0.9211]], "relaxed_in": "r²SCAN", "starting_structure": "a calculated one from the Open Quantum Materials Database"}, "ground_state": {"method": "r²SCAN", "program": "dft", "energy_above_hull_meV_per_atom": 22, "magnetic_order": "none"}, "notes_on_the_results": {"notes": ["The plasma frequency is 0.25 eV along b, 0.20 at 13° from [10−1] and 0.12 at 17° from [101], with a root mean square of 0.20. On their own k-mesh, these sums have 0.013 states per eV and atom at the Fermi level.", "The resistivity times λ is 1700 × 10⁻¹⁶ Ω m² along b, 2100 at 12° from [10−1] and 5100 at 15° from [101], with a harmonic mean of 2300. A product of over 999 isn't given as a value, since it is only rough, and the k-mesh's noise can make it far too low.", "A plasma frequency under 0.2 eV may be mostly the k-mesh's noise.", "In this method it has few carriers, whose number rests on a slight overlap of the bands, so these figures are only rough.", "The remaining notes are on the crystal's structure and ground state.", "The ground state's bands, in r²SCAN, touch or overlap only slightly, and that functional can close a real gap."]}, "run_times": {"this_property": ["r²SCAN single point with band energies, 5 runs (8 atoms, 120 k-points): from 16 s (bands at 109 k-points) to 38 s (bands at 785 k-points) on 16 vCPUs (Intel Xeon), summing to 1.9 min.", "BoltzTraP2, band interpolation and Boltzmann transport, 3 runs (8 atoms, 2 bands): from 2 s (308 irreducible k-points) to 3 s (785 irreducible k-points) on 4 vCPUs (AMD EPYC), summing to 8 s.", "Together these used 31 vCPU-minutes."]}}